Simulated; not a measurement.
{"formula": "Ag3VS4", "space_group": "Pmn2_1", "property": "refractive index and optical absorption", "method": {"name": "r²SCAN by independent particles, moved to HSE06's gap, without excitons, local fields, phonons or spin–orbit coupling", "program": "dft", "known_error": "In our tests on 54 crystals with direct gaps over 1.2 eV, it missed the refractive index measured below the gap by 3% on average, while Abbe numbers were about a quarter too high, and absorption near the edge was often only half the measured."}, "notes": ["The onsets share the error of HSE06's gap. In our tests on nine compounds of Cu with an early transition metal, HSE06 was usually too wide, by 0.3 eV on average, and in two such oxides of Ag it was within 0.25.", "Coordinates of k are in the reciprocal axes of the conventional cell.", "The remaining notes are on the crystal's structure and ground state.", "r²SCAN puts Cu's and Ag's filled d levels too high, so such a compound's gap is typically 0.6 to 1.1 eV too narrow, and can close."], "structure": {"cell": {"a": 7.736, "b": 6.824, "c": 6.692}, "sites": [["Ag", "2a", 0, 0.1507, 0], ["Ag", "4b", 0.2487, 0.3221, 0.4933], ["V", "2a", 0, 0.8218, 0.5137], ["S", "2a", 0, 0.1193, 0.626], ["S", "2a", 0, 0.8242, 0.1921], ["S", "4b", 0.2309, 0.6716, 0.6204]], "relaxed_in": "r²SCAN", "starting_structure": "a calculated one from the Alexandria database"}, "values": {"refractive_index_at_long_wavelengths": 3.07, "electronic_permittivity": 9.43, "refractive_index_at_589_nm": 3.81, "refractive_index_at_589_nm_by_polarisation": {"along a": 3.64, "along b": 3.33, "along c": 4.4}, "birefringence_at_long_wavelengths": 0.1, "birefringence_at_589_nm": 1.065, "abbe_number": null, "onset_of_direct_absorption_at_1_per_μm_eV": 1.77, "onset_above_band_gap_eV": 0.37, "onset_of_direct_absorption_at_10_per_μm_eV": 1.89, "direct_absorption_at_589_nm_per_μm": 29, "efficiency_of_an_ideal_solar_cell_0.5_μm_thick_by_direct_absorption_percent": 20.9}, "ground_state": {"method": "r²SCAN", "program": "dft", "energy_above_hull_meV_per_atom": 0, "magnetic_order": "none"}, "notes_on_the_results": {"notes": ["Every transition is moved up by 0.59 eV, which makes the least direct gap 1.69 eV, as in HSE06. The band gap in HSE06 is 1.40 eV, and without phonons nothing is absorbed between the two.", "The transition across r²SCAN's least direct gap, at the zone-boundary point k = (0, 0.5, 0), is forbidden or nearly so: its Kane energy 2|p|²/m is under 0.01 eV. The first transition at that point whose mean Kane energy is 1 eV or more lies 1.71 eV higher.", "Some polarisation reaches 1 per μm at 1.75 eV, and at 1.85 eV all of them do, a spread of 0.10 eV. By axis, it is first reached at 1.77 eV along a, 1.75 eV along b and 1.85 eV along c.", "Up to 9 eV, the mean ε₂, smoothed, has peaks of 12 at 2.3 eV, 12 at 3.6 eV and 5.1 at 7.4 eV.", "Light of 589 nm lies above the direct gap, so the index there is the real part of a complex one, which we haven't tested and which can change fast with the wavelength. The mean index doesn't rise from 656 nm to 486, where it is 4.48 and 2.93, so it has no Abbe number.", "Sunlight (AM1.5G) offers 32.9 mA/cm² above the band gap of 1.40 eV, of which a film 500 nm thick on a mirror, with no reflection at its front, absorbs 20.8 by direct transitions. With only the radiative loss of a perfect absorber with that gap, a film's efficiency would be 20.9%."]}, "run_times": {"this_property": ["HSE06 single point with band energies (16 atoms, 54 k-points, bands at 7 k-points): 66 s on 16 vCPUs (AMD EPYC).", "r²SCAN single point with independent-particle optics, 2 runs (16 atoms, 96 k-points): 48 s (1 k-point for the optics, 34 empty bands) and 14 min (77 empty bands) on 4 vCPUs (AMD EPYC).", "Together these used 75 vCPU-minutes."]}}